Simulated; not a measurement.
{"formula": "C22H42Si2", "space_group": "P-1", "property": "band gap", "method": {"name": "HSE06, without phonons or spin–orbit coupling, but for the values that name the coupling", "program": "dft", "known_error": "In our tests on crystals of molecules or rare-gas atoms, HSE06's gap was 2 to 4.6 eV narrower than our G₀W₀'s and 3.8 narrower than one measured band gap, though 0.3 above one edge of absorption."}, "notes": ["Coordinates of k are in the reciprocal axes of the conventional cell."], "structure": {"cell": {"a": 6.917, "b": 7.878, "c": 10.346, "alpha": 90.77, "beta": 83.16, "gamma": 80.17}, "sites": [["Si", "2i", 0.2508, 0.2206, 0.2304], ["C", "2i", 0.0149, 0.7299, 0.8038], ["C", "2i", 0.0283, 0.7551, 0.9492], ["C", "2i", 0.1134, 0.5477, 0.7549], ["C", "2i", 0.1269, 0.2049, 0.4999], ["C", "2i", 0.2404, 0.8598, 0.2427], ["C", "2i", 0.2635, 0.2913, 0.4042], ["C", "2i", 0.3617, 0.9895, 0.1801], ["C", "2i", 0.3831, 0.3567, 0.1213], ["C", "2i", 0.4201, 0.0609, 0.8004], ["C", "2i", 0.458, 0.4489, 0.0428], ["C", "2i", 0.4713, 0.2716, 0.4453], ["H", "2i", -0.0245, 0.2237, 0.4753], ["H", "2i", 0.027, 0.4517, 0.7941], ["H", "2i", 0.0485, 0.1185, 0.0122], ["H", "2i", 0.0387, 0.3415, -0.0048], ["H", "2i", 0.0928, 0.8228, 0.75], ["H", "2i", 0.0854, 0.8885, 0.2256], ["H", "2i", 0.1291, 0.5344, 0.6487], ["H", "2i", 0.121, 0.2564, 0.5991], ["H", "2i", 0.1822, 0.7412, 0.9682], ["H", "2i", 0.1789, 0.0659, 0.5015], ["H", "2i", 0.203, 0.4302, 0.4067], ["H", "2i", 0.2611, 0.5145, 0.7853], ["H", "2i", 0.2443, 0.8577, 0.3479], ["H", "2i", 0.3005, 0.7293, 0.2034], ["H", "2i", 0.3532, 0.9844, 0.0747], ["H", "2i", 0.3315, 0.967, 0.8402], ["H", "2i", 0.3573, 0.1863, 0.8482], ["H", "2i", 0.4027, 0.0719, 0.6971], ["H", "2i", 0.4284, 0.6709, 0.6236], ["H", "2i", 0.4671, 0.3336, 0.5413], ["H", "2i", 0.4644, 0.8641, 0.5476]], "relaxed_in": "r²SCAN+rVV10", "starting_structure": "a measured one from the Crystallography Open Database"}, "values": {"band_gap_eV": 4.6, "gap_type": "direct", "valence_top_at": "zone-boundary point k = (0.5, 0.5, 0)", "conduction_bottom_at": "zone-boundary point k = (0.5, 0.5, 0)", "least_direct_gap_eV": 4.6, "band_gap_with_spin_orbit_eV": 4.6}, "ground_state": {"method": "r²SCAN+rVV10", "program": "dft", "energy_above_hull_meV_per_atom": 116, "band_gap_eV": 3.72, "magnetic_order": "none"}, "notes_on_the_results": {"notes": ["Spin–orbit coupling doesn't change the gap in r²SCAN on this structure, and so is taken not to change HSE06's.", "The remaining notes are on the crystal's structure and ground state.", "Its volume ends 6% smaller than in the measured structure from which it began. The calculation leaves out thermal and zero-point expansion."]}, "run_times": {"this_property": ["HSE06 single point with band energies (66 atoms, 12 k-points, bands at 6 k-points): 17 s on 16 vCPUs (AMD EPYC).", "r²SCAN single point, 2 runs (66 atoms): 5 s (18 k-points) and 16 s (80 k-points) on 16 vCPUs (AMD EPYC).", "r²SCAN single point with band energies, 2 runs (66 atoms, 18 k-points): 6 s (bands at 15 k-points) and 12 s (bands at 53 k-points) on 16 vCPUs (AMD EPYC).", "r²SCAN+SOC single point with band energies (66 atoms, 18 k-points, with a search for the band edges over many further k-points): 56 s on 16 vCPUs (Intel Xeon).", "Together these used 30 vCPU-minutes.", "Of these, the runs added for a study of the band edges with spin–orbit coupling (methods run: r²SCAN, r²SCAN+SOC) used 25 vCPU-minutes.", "A calculation may also rest on runs that weren't added for it."]}}